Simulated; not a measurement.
{"fragment": "CH3CH2C(O)CHCHC", "formula": "C6H7O", "face": "Rh(211)", "about": "Part of a network of reactions for the thermal atomic layer deposition of Rh on itself. The slab was cut from the crystal at rev-vdW-DF2's lattice (a = 3.811 Å), and is 8.4 Å thick, with its lowest 50% of atoms held. It has (111) terraces three atoms wide, between (100) steps. In rev-vdW-DF2's tests of this slab with Cl, CO and an adatom, a finer k-mesh than the energies' moved an energy of adsorption by up to 0.02 eV (1.3%), a wider cell (where the site was the same) by 0.006 eV (0.4%), and more held layers by 0.03 eV (1.7%), where the percentages are of those energies' mean size. The clean slab has no moment in rev-vdW-DF2, but r²SCAN+rVV10 has a magnetic state that is 2 meV an atom lower, which isn't used.", "method": "Plane-wave PAW DFT. rev-vdW-DF2 made the structures and vibrations, from starts that learned potentials proposed, and r²SCAN+rVV10, optB88-vdW and RPBE are single points on those structures. optB88-vdW is close kin to rev-vdW-DF2, so their agreement shows little, and RPBE has no dispersion, so it binds large fragments too weakly. A star marks what is adsorbed. Each fragment is alone in its cell on a clean face, where a film that grows is crowded and rough. Energies are electronic, with no zero-point energy unless they say so. The slab is Rh72, with its lowest 36 atoms held, in a cell of 1.07 nm² by 27.5 Å, with a dipole correction. Its k-mesh is 2×2 shifted for structures and 3×3 for energies, which are extrapolated from a Gaussian smearing of 0.2 eV. Each energy had a search for lower electronic states. rev-vdW-DF2's also tested for a magnet, and the other methods have spin only where it found one. Free molecules and solids were relaxed in rev-vdW-DF2 too, in cells and meshes of their own, and each method has one cutoff for them and the slab. Atoms count as bonded within 1.22 times the sum of their covalent radii plus 0.1 Å, and hollows of different stacking aren't told apart. Wavenumbers are with the slab held still, so by the reduced mass the stretch of a bond to one of its atoms is too low, by up to about half where that atom is much the lighter.", "search": "The learned potential PET-MAD relaxed 112 starts, which were made by docking it at random sites. It then tried 96 changes to the lowest. Another learned potential relaxed 144 more starts. DFT relaxed 5 of the proposed structures.", "known_errors": ["Against 9 binding energies of H, O and small molecules on Ru, Rh and Ir, derived from measurements, the mean absolute error was 0.33 eV (29% of the mean size) in rev-vdW-DF2, 0.49 (43%) in r²SCAN+rVV10, 0.33 (29%) in optB88-vdW and 0.29 (25%) in RPBE. In rev-vdW-DF2, all of them were too strong. RPBE's error is mostly that of NH₃ and two alkanes, which it binds too weakly or not at all. In rev-vdW-DF2, 7 differences between them of over 0.2 eV (0.61 on average) were 25% off, and 100% had the right sign. So rev-vdW-DF2 missed our pass mark (0.2 eV and 25%, with differences under 50% off and 85% right in sign). Trends between faces are barely tested. No measured case had a halogen, a precursor or a large ligand, or was on Mo or a compound.", "A random 75 early fragments were searched again, about three times as hard and from another seed. In rev-vdW-DF2 that found a state over 0.1 eV lower (3% of a mean formation energy) in 6 of them, by at most 0.8 eV. The larger ones among them had had about 50 to 65 starts on PET-MAD, where later ones have 112."], "first_starts_that_became_something_else_on_PET-MAD": {"CH3CH2C(O)CHCC* + H*": 2, "cyclo[CCH(C(CH2CH3)(O))CH]*": 2}, "formation_energy_eV": {"reaction": "6 CH4(g) + H2O(g) → CH3CH2C(O)CHCHC* + 9.5 H2(g)", "rev-vdW-DF2": 4.55, "r²SCAN+rVV10": 4.97, "optB88-vdW": 4.56, "RPBE": 7.14, "range": "2.59 eV, 49% of their mean size (0.42 eV without RPBE)", "signs": "agree"}, "in_rev-vdW-DF2": {"bonded": "C to 3 Rh; C to 1 Rh (×3); O to 2 Rh", "bonds_to_the_slab_Å": {"C1–Rh(s)": [1.94, 1.95, 2.07], "C2–Rh(s)": [2.18], "C4–Rh(s)": [2.27], "C6–Rh(s)": [2.26], "O7–Rh(s)": [2.13, 2.17]}, "own_bonds_Å": {"C1–C2": 1.43, "C2–C4": 1.46, "C4–C6": 1.43, "C6–O7": 1.36, "C6–C8": 1.52, "C8–C11": 1.52}, "bader_charge_e": -0.71, "bader_charges_e": {"C1": -0.34, "C2": -0.06, "C4": -0.07, "C6": 0.51, "O7": -0.98, "C8": 0.05, "C11": 0.01}, "work_function_eV": {"clean": 5.15, "with_it": 4.67}, "d_band_centre_of_the_bonded_atoms_when_clean_eV": -1.7, "largest_move_of_a_slab_atom_Å": 0.23, "wavenumbers_cm-1": "76 91 131 175 200 241 255 302 350 398 442 468 489 523 561 670 749 766 824 868 949 1016 1049 1068 1112 1149 1227 1240 1309 1325 1354 1391 1412 1432 1443 2877 2885 2918 2982 3015 3029 3068", "poses_and_their_eV_above_it_on_the_structures_mesh": [["C to 3 Rh; C to 1 Rh (×3); O to 2 Rh", 0.0], ["C to 4 Rh; C to 1 Rh (×2); O to 2 Rh", 0.1], ["C to 4 Rh; C to 1 Rh (×2); O to 2 Rh", 0.13], ["C to 3 Rh; C to 1 Rh (×2); O to 1 Rh", 0.16], ["C to 3 Rh; C to 1 Rh (×2); O to 1 Rh", 0.19]], "structure_Å": "C1 0.00 0.00 0.91; C2 -1.08 -0.78 1.42; H3 -0.89 -1.74 1.93; C4 -2.43 -0.24 1.51; H5 -3.20 -0.96 1.78; C6 -2.78 1.14 1.69; O7 -1.85 2.13 1.67; C8 -4.04 1.52 2.45; H9 -4.46 2.43 1.98; H10 -3.70 1.84 3.45; C11 -5.13 0.46 2.59; H12 -4.80 -0.39 3.21; H13 -5.44 0.07 1.60; H14 -6.02 0.89 3.06; Rh(s) -0.76 -1.02 -0.72; Rh(s) -0.38 1.74 0.12; Rh(s) 1.76 -0.16 0.10; Rh(s) -2.89 0.68 -0.52; Rh(s) -2.51 3.32 0.02"}, "run_times": ["a search for a fragment's poses with the learned potential PET-MAD (86 atoms): 897 s on 16 vCPUs (AMD EPYC).", "relaxations with a learned potential, and not DFT (86 atoms): 24 s on one shared H100.", "rev-vdW-DF2 relaxation of a slab, 6 runs (72 to 86 atoms): 34 to 760 s each on 16 vCPUs (AMD EPYC, Intel Xeon).", "rev-vdW-DF2 single point on a slab, with a search for lower electronic states, 3 runs (72 to 86 atoms): 21 to 811 s each on 16 vCPUs (AMD EPYC, Intel Xeon).", "r²SCAN+rVV10 single point on a slab, with a search for lower electronic states, 2 runs (72 to 86 atoms): 139 to 222 s each on 16 vCPUs (AMD EPYC).", "optB88-vdW single point on a slab, with a search for lower electronic states, 2 runs (72 to 86 atoms): 38 to 65 s each on 16 vCPUs (AMD EPYC).", "RPBE single point on a slab, with a search for lower electronic states, 2 runs (72 to 86 atoms): 29 to 95 s each on 16 vCPUs (AMD EPYC, Intel Xeon).", "rev-vdW-DF2 force constants of an adsorbate by finite differences in the DFT code, 3 runs (86 atoms): 551 to 651 s each on 16 vCPUs (AMD EPYC)."]}